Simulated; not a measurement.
{"formula": "SrSiO3", "space_group": "Pm-3m", "property": "point defect", "of": {"defect": "Li on Sr's site"}, "method": {"name": "HSE06 supercell at one k-point, with the atoms held where r²SCAN left them after a search in PBEsol, and corrected for its size", "program": "VASP 6.6.1, with our DFT code for the band gap and the permittivities, and pydefect 0.10.1 for the correction", "known_error": "Only two deep acceptors' levels were checked, which were 0.06 and 0.13 eV deeper than measured; it binds localised holes less deeply than our study in r²SCAN, by up to 2 eV in the widest gaps."}, "notes": ["Charges from +1 to −1 were calculated, in a supercell of 80 atoms whose images lie 10.3 Å apart. There, at one mean-value k-point, away from Γ, VASP relaxed ten defect structures with PBEsol, and then, with r²SCAN, the best at each charge that the defect held. A relaxation stops, often at its first step in the second functional, once it is predicted to gain under 4 meV more in the first or 8 meV in the second, and that gain is counted. One that runs out of steps may have up to 50 meV left. The size correction (after Kumagai and Oba) uses a static permittivity of 21.", "This Li has no valence electron left to give once the defect's charge is −1, so at +1 the further holes are on the host's atoms. Only the nearest neighbours are listed, so longer bonds may be left out.", "The remaining notes are on the crystal's structure and ground state.", "The gap in r²SCAN is typically 20 to 30% too narrow, by our tests."], "caution": "Some of these results are doubtful; see the notes after them.", "values": {"host_band_gap_eV": 4.71, "stable_charges": null, "transition_levels": [{"charges": "+1/0", "above_valence_band_eV": null, "below_conduction_band_eV": null}, {"charges": "0/-1", "above_valence_band_eV": null, "below_conduction_band_eV": null}]}, "structure": {"cell": {"a": 3.658}, "sites": [["Sr", "1a", 0, 0, 0], ["Si", "1b", 0.5, 0.5, 0.5], ["O", "3c", 0, 0.5, 0.5]], "relaxed_in": "r²SCAN", "starting_structure": "a calculated one from the Materials Project"}, "ground_state": {"method": "r²SCAN", "program": "our DFT code", "energy_above_hull_meV_per_atom": 278, "magnetic_order": "none"}, "notes_on_the_results": {"notes": ["VASP then ran HSE06 on three of the defect's structures and on the perfect cell, with the atoms held. Those are the states that were stable in r²SCAN or might become so, and the hybrid hasn't tested any other charge. The valence-band top is the perfect cell's highest level, moved by r²SCAN's step from its k-point to the true top, and the gap of 4.7 eV is HSE06's by our DFT code.", "As the Fermi level rises through the gap, the defect's charge seems to go from +1 to 0, then −1. (+1/0) isn't settled: at a charge of 0, the study in r²SCAN, with self-interaction taken out, traps its hole, and the hybrid binds it less than that study does, and by under 0.6 eV if at all, on a structure from that study. The charge of +1 may not be stable at all, since the state at a charge of 0 may lie lower. (0/−1) isn't settled: at a charge of 0, the study in r²SCAN, with self-interaction taken out, traps its hole, and the hybrid binds it less than that study does, and by under 0.6 eV if at all, on a structure from that study. Whatever that state's energy, the charges +1 and −1 cross 0.09 eV above the valence-band top and 4.62 eV below the conduction-band bottom, so the acceptor level is at least that deep.", "Counting from the valence-band top, the study from r²SCAN's energies, in the same gap, has (0/−1) at 0.63 eV. That study's energy at a charge of 0 isn't plain r²SCAN's, whose self-interaction tends to spread a carrier. The trapped hole's energy is taken from its orbital, as calculated in the same structure without that carrier.", "At a charge of −1, it has 8 O at 2.17 to 2.67 Å, where Sr had 12 O at 2.59 Å (of which 4 O are now 3.03 Å away), and lies 0.6 Å off the site. At a charge of +1, it has 12 O at 2.40 to 2.88 Å, where Sr had 12 O at 2.59 Å, and two O have formed a bond of 1.56 Å.", "At a charge of +1, HSE06 leaves a force of 0.9 eV/Å, net of any in the perfect cell, on an atom, so that state might gain up to some tenths of an eV by relaxing. With self-interaction taken out, the study in r²SCAN traps a hole 0.63 eV from the valence-band top, at a charge of 0. Methods can differ by half an eV or more on such a carrier, even on one structure.", "These further numbers aren't settled. A state at a charge of 0 isn't counted, since a carrier is bound less than in r²SCAN with its self-interaction taken out. If it is counted, then by HSE06's own states, at +1, 0 and −1, (+1/0) lies 0.06 eV above the valence-band top, and (0/−1) lies 0.13 eV above the valence-band top.", "No starting structure put a second hole into the first one's distortion, so a state with two may lie lower than any here, which would deepen its level or add one.", "HSE06 often makes so wide a gap too narrow, by a few tenths of an eV or, in the widest, by over 2 eV, so levels may lie further from one edge or both than is given, and one just inside the true gap may be missed.", "The remaining notes are on the crystal's structure and ground state.", "The crystal lies 278 meV per atom above another structure of this formula, a measured one (COD 2006166) in space group C2/c."]}, "run_times": {"this_property": ["Our DFT code, r²SCAN single point (5 atoms, 256 k-points): 5 s on 4 vCPUs (Intel Xeon Platinum 8259CL).", "Our DFT code, HSE06 single point with band energies (5 atoms, 5×5×5 k-mesh, bands at 1 k-point): 6 s on 16 vCPUs (AMD EPYC).", "Our DFT code, r²SCAN single point with band energies (5 atoms, 500 k-points, bands at 4 k-points): 5 s on 4 vCPUs (AMD EPYC).", "Our DFT code, r²SCAN DFPT Γ-point phonons, permittivity and Born charges with their ground state (5 atoms, 256 k-points, further k-points of its own for the field's response): 11 s on 4 vCPUs (AMD EPYC).", "pydefect, finite-size charge corrections, 19 runs: 2 to 3 s each on 4 vCPUs (Intel Xeon), summing to 39 s.", "Its runs, timed or not, include those on the perfect crystal, and the semilocal search for the defect's structures."]}}